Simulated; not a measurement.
{"formula": "C24H20O10S2", "space_group": "P-1", "property": "refractive index and optical absorption", "method": {"name": "r²SCAN+rVV10 by independent particles, moved to HSE06's gap, without excitons, local fields, phonons or spin–orbit coupling", "program": "dft", "known_error": "In our tests on three crystals of molecules or rare-gas atoms the refractive index was 6 to 9% too high, partly because their relaxed cells are denser than the measured ones."}, "notes": ["Local fields, which are strong in a molecule or a molecular ion, would lower the index most along its bonds, and can halve the birefringence, though they hardly changed a carbonate's.", "The onsets rest on HSE06's gap, which is too narrow in such crystals, and leave out excitons, which lower a real edge and so take back much of that error, or reverse it. In our two tests, that gap lay 0.3 and 0.4 eV above the measured edge of absorption.", "The remaining notes are on the crystal's structure and ground state.", "In a crystal of molecules, the gap in r²SCAN+rVV10 was typically 35 to 45% narrower than by G₀W₀ in our tests."], "values": {"refractive_index_at_long_wavelengths": 1.88, "electronic_permittivity": 3.55, "refractive_index_at_589_nm": 1.98, "refractive_index_at_589_nm_by_polarisation": {"at 47° from b": 1.64, "at 39° from a": 2.06, "at 51° from a": 2.19}, "birefringence_at_long_wavelengths": 0.45, "birefringence_at_589_nm": 0.549, "abbe_number": 11, "onset_of_direct_absorption_at_1_per_μm_eV": 3.37, "onset_above_band_gap_eV": 0.15, "onset_of_direct_absorption_at_10_per_μm_eV": 3.56, "direct_absorption_at_589_nm_per_μm": 0, "efficiency_of_an_ideal_solar_cell_0.5_μm_thick_by_direct_absorption_percent": 1.9}, "structure": {"cell": {"a": 7.006, "b": 8.063, "c": 9.944, "alpha": 104.14, "beta": 104.56, "gamma": 90.2}, "sites": [["C", "2i", 0.0067, 0.0531, 0.4528], ["C", "2i", 0.1348, 0.8245, 0.5688], ["C", "2i", 0.1642, 0.0299, 0.3848], ["C", "2i", 0.1995, 0.2983, 0.8026], ["C", "2i", 0.2607, 0.3981, 0.7235], ["C", "2i", 0.2835, 0.8064, 0.5005], ["C", "2i", 0.2988, 0.9103, 0.4085], ["C", "2i", 0.3107, 0.2305, 0.9105], ["C", "2i", 0.337, 0.6799, 0.077], ["C", "2i", 0.3713, 0.5828, 0.1781], ["C", "2i", 0.4537, 0.4518, 0.7345], ["C", "2i", 0.4852, 0.7581, 0.0306], ["H", "2i", 0.0414, 0.2699, 0.7789], ["H", "2i", 0.1252, 0.7459, 0.641], ["H", "2i", 0.1229, 0.7695, 0.9486], ["H", "2i", 0.1452, 0.438, 0.6447], ["H", "2i", 0.2266, 0.1562, 0.9565], ["H", "2i", 0.2372, 0.527, 0.1904], ["H", "2i", 0.3922, 0.7133, 0.518], ["H", "2i", 0.4176, 0.898, 0.3562], ["H", "2i", 0.4743, 0.5313, 0.6649], ["H", "2i", 0.4878, 0.1401, 0.1228], ["O", "2i", -0.0001, 0.1158, 0.1518], ["O", "2i", 0.1499, 0.694, 0.017], ["O", "2i", 0.2248, 0.3315, 0.3429], ["O", "2i", 0.3538, 0.0821, 0.2066], ["O", "2i", 0.4091, 0.8236, 0.9214], ["S", "2i", 0.1874, 0.1523, 0.2629]], "relaxed_in": "r²SCAN+rVV10", "starting_structure": "a measured one from the Crystallography Open Database"}, "ground_state": {"method": "r²SCAN+rVV10", "program": "dft", "energy_above_hull_meV_per_atom": 244, "magnetic_order": "none"}, "notes_on_the_results": {"notes": ["Every transition is moved up by 0.71 eV, which makes the least direct gap 3.24 eV, as in HSE06. That is also its band gap, to within 0.02 eV.", "The transition across r²SCAN+rVV10's least direct gap, at Γ, is forbidden or nearly so: its Kane energy 2|p|²/m is under 0.01 eV. The first transition at that point whose mean Kane energy is 1 eV or more lies 1.24 eV higher.", "Some polarisation reaches 1 per μm at 3.27 eV, and at 3.57 eV all of them do, a spread of 0.30 eV. The first polarisation lies at 39° from c and the last at 31° from b, 62° apart. In between, the strongest absorption falls back to 0.64 per μm, at 3.47 eV.", "Up to 10 eV, the mean ε₂, smoothed by 0.1 eV, has 5 peaks, of which the lowest in energy and the most prominent are 4.7 at 4.3 eV, 6.3 at 5.1 eV, 1.9 at 6.9 eV and 0.74 at 8.0 eV."]}, "run_times": {"this_property": ["HSE06 single point with band energies (56 atoms, 24 k-points, bands at 5 k-points): 52 s on 32 vCPUs (Intel Xeon).", "r²SCAN+rVV10 single point with independent-particle optics (56 atoms, 36 k-points, 225 bands, k·p interpolation between the k-points): 58 s on 16 vCPUs (Intel Xeon).", "r²SCAN+rVV10 single point with independent-particle optics (56 atoms, 36 k-points, 1 k-point for the optics, 78 empty bands): 64 s on 16 vCPUs (Intel Xeon).", "Together these used 60 vCPU-minutes."]}}